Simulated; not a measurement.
{"formula": "BaTi4O6", "space_group": "Pmm2", "property": "effective masses", "method": {"name": "r²SCAN+U without spin–orbit coupling or phonons, as the bare bands' conductivity masses, averaged over each edge's carriers at 300 K", "program": "The DFT code and BoltzTraP2 26.3.1", "known_error": "We have no test on magnets, whose masses depend strongly on the functional and the U."}, "notes": ["A carrier's mass is the harmonic mean over directions.", "The distance to the next band is the least at one k-point, among the states within 0.1 eV of the edge.", "The moments are held in their order, which a real crystal may have lost at 300 K. Another order, even of nearly the same energy, can halve or double a heavy mass.", "These masses can depend strongly on the U, and with the same U two codes differed by a quarter in one of our tests. Real carriers in such a crystal may hop as small polarons, which are left out.", "The remaining notes are on the crystal's structure and ground state.", "r²SCAN+U can choose the wrong magnetic order, or give one to a crystal that really has none.", "A U can give moments to a compound with one d electron that really has none, as it does the metal SrVO₃, and VO₂, whose ions really pair.", "With a U, an order of the d orbitals can distort a crystal far more than it really does."], "caution": "Some of these results are doubtful; see the notes after them.", "values": {"electron_mass_mₑ": 1.4, "electron_masses_by_direction_mₑ": {"along b": 1.0, "along c": 1.7, "along a": 2.0}, "electron_density_of_states_mass_mₑ": 2.1, "effective_density_of_conduction_states_at_300_K_per_cm3": 7.9e+19, "distance_to_the_next_conduction_band_of_its_spin_eV": 0.18, "hole_mass_mₑ": 1.4, "hole_masses_by_direction_mₑ": {"along c": 0.89, "along b": 1.7, "along a": 2.5}, "hole_density_of_states_mass_mₑ": 1.5, "effective_density_of_valence_states_at_300_K_per_cm3": 4.6e+19, "distance_to_the_next_valence_band_of_its_spin_eV": 0.2}, "structure": {"cell": {"a": 4.059, "b": 8.228, "c": 4.019}, "sites": [["Ba", "1a", 0, 0, 0], ["Ti", "1b", 0, 0.5, 0.4968], ["Ti", "1d", 0.5, 0.5, 0.9975], ["Ti", "2h", 0.5, 0.2378, 0.498], ["O", "1b", 0, 0.5, 0.9982], ["O", "1c", 0.5, 0, 0.5068], ["O", "2g", 0, 0.2497, 0.5025], ["O", "2h", 0.5, 0.2496, 0.0051]], "relaxed_in": "r²SCAN+U (U = 1.4 eV on Ti)", "starting_structure": "a calculated one from the Alexandria database"}, "ground_state": {"method": "r²SCAN+U", "program": "dft", "energy_above_hull_meV_per_atom": 62, "magnetic_order": "antiferromagnetic"}, "notes_on_the_results": {"notes": ["The gap of these bands, 0.15 eV, is well under HSE06's, 0.30, but HSE06 can overstate the gaps of such compounds, so either may be the nearer.", "The real crystal may be a metal, without these band edges.", "The magnetic cell is twice as large as the crystal's primitive cell. That folds the bands, so the next band can be the same one, brought from another wavevector.", "The remaining notes are on the crystal's structure and ground state.", "The crystal's structure is within 0.1 Å of space group P4/mmm.", "The crystal's relaxation began in space group P4/mmm with 11 atoms in the primitive cell, and didn't keep that symmetry.", "The lowest calculated mixture of competing phases rests on the fitted energy of Ti, with which that metal's compounds are usually off by 0.1 eV for each of its atoms, and seldom by over 0.3. Alloys and other metal-rich compounds of Ti are left out in r²SCAN+U, and one of them might lower the mixture.", "Against the structure on which the magnetic orders were first compared, the lowest one's relaxation strains the crystal by up to 1.2%."]}, "run_times": {"this_property": ["r²SCAN+U single point with band energies, 6 runs (22 atoms, 400 k-points, spin-polarised): from 45 s (bands at 1 k-point) to 2.8 min (bands at 320 k-points) on 16 vCPUs (AMD EPYC), summing to 12 min.", "BoltzTraP2, band interpolation and Boltzmann transport (22 atoms, 10 bands, 511 irreducible k-points): 6 s on 4 vCPUs (AMD EPYC).", "Together these used 3.1 vCPU-hours."]}}